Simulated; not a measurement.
{"formula": "CsKSiSe2S", "space_group": "C2/m", "property": "orbital make-up of the electronic states", "method": {"name": "r²SCAN+rVV10, with Löwdin's projections of the states", "program": "our DFT code", "known_error": "In our tests on 61 crystals, our DFT code and VASP agreed within 0.05 eV on a centre and 1 point on a share nine times in ten, but another choice of orbitals often changes a share by 10 to 60% of itself, and typically moves a centre by 0.1 eV, or by 0.3 for an early metal's d and 0.7 for a metal's p."}, "notes": ["Our DFT code projects the states on free atoms' orbitals, made orthogonal by Löwdin's method, and our own script averages over energy, so counts and shares are approximate.", "A shell's centre is the mean energy of the middle 80% of its filled states, over all its element's atoms, and its marks are the means around their 10% and 90% points. Its count includes its share of the bonds, so a formally empty shell has one too.", "Energies are from the valence-band top, and states are counted down to −17 eV. A shell may have gaps between its marks, so its centre is a mean and needn't be a level. Weight in a distant band can pull a mark far out, and the centre too.", "The shares of the highest filled and the lowest empty state are means over any states that are degenerate with them. Those within 0.3 eV can differ, since a flatter band nearby can outweigh that state.", "The empty d shell of Cs isn't projected on, so the other atoms' shares take in part of that weight.", "These states are calculated without spin–orbit coupling, which would split Cs 5p and Se 4p.", "The remaining notes are on the crystal's structure and ground state.", "The gap in r²SCAN+rVV10 is typically 20 to 30% too narrow, by our tests."], "caution": "Some of these results are doubtful; see the notes after them.", "structure": {"cell": {"a": 13.846, "b": 7.025, "c": 10.1, "beta": 128.46}, "sites": [["Cs", "4i", 0.209, 0, 0.8227], ["K", "4i", 0.4182, 0, 0.642], ["Si", "4i", 0.1167, 0, 0.1797], ["Se", "4i", 0.1152, 0, 0.3975], ["Se", "4i", 0.3029, 0, 0.2469], ["S", "4g", 0, 0.2305, 0]], "relaxed_in": "r²SCAN+rVV10", "starting_structure": "a calculated one from the Open Quantum Materials Database"}, "values": {"filled_shells": {"Cs 5p": {"electrons_per_atom": 6.0, "centre_eV": -7.68, "lower_mark_eV": -7.8, "upper_mark_eV": -7.4}, "K 3p": {"electrons_per_atom": 6.0, "centre_eV": -13.16, "lower_mark_eV": -13.3, "upper_mark_eV": -12.9}, "Si 3p": {"electrons_per_atom": 2.2, "centre_eV": null, "lower_mark_eV": null, "upper_mark_eV": -2.4}, "Se 4p": {"electrons_per_atom": 4.9, "centre_eV": -1.15, "lower_mark_eV": -4.0, "upper_mark_eV": -0.2}, "S 3p": {"electrons_per_atom": 4.7, "centre_eV": -2.88, "lower_mark_eV": -6.2, "upper_mark_eV": -0.8}}, "shares_within_0.3_eV_of_the_valence_band_top_percent": {"Se 4p": 86, "S 3p": 11, "the rest": 3}, "shares_within_0.3_eV_of_the_conduction_band_bottom_percent": {"S 3p": 20, "Si 3p": 14, "Se 4p": 10, "the rest": 56}, "shares_of_the_highest_filled_state_percent": {"Se 4p": 83, "S 3p": 14, "the rest": 3}, "shares_of_the_lowest_empty_state_percent": {"S 3p": 20, "Si 3p": 14, "Se 4p": 7, "the rest": 60}}, "ground_state": {"method": "r²SCAN+rVV10", "program": "our DFT code", "energy_above_hull_meV_per_atom": 5, "magnetic_order": "none"}, "notes_on_the_results": {"notes": ["Part of Si 3p lies far down, among the s bands, which pull its lower mark down to −12.7 eV, and can pull its centre too, which comes out at −5.99 eV, so neither is given as a value.", "The highest energy at which Cs 5p holds most of the states is −7.47 eV, and the next band begins 0.50 eV above that. The highest energy at which K 3p holds most of the states is −13.07 eV, and the next band begins 0.30 eV above that.", "The rest of the states lies in shells that aren't named, such as most elements' outer s, or in no orbital, as between the atoms. At the conduction-band bottom it is so large that the named shells are a poor description. Most metals' empty p shells aren't projected on, so their neighbours' counts and shares take in part of that weight."]}, "run_times": {"this_property": ["Our DFT code, r²SCAN+rVV10 single point with density of states (12 atoms, 5×5×5 k-mesh, 10×10×10 k-mesh for the density of states): 1.8 min on 16 vCPUs (Intel Xeon)."]}}